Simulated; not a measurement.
{"formula": "C10H10N2S6", "space_group": "P-1", "property": "refractive index and optical absorption", "method": {"name": "r²SCAN+rVV10 by independent particles, moved to HSE06's gap, without excitons, local fields, phonons or spin–orbit coupling", "program": "dft", "known_error": "In our tests on three crystals of molecules or rare-gas atoms the refractive index was 6 to 9% too high, partly because their relaxed cells are denser than the measured ones."}, "notes": ["Local fields, which are strong in a molecule or a molecular ion, would lower the index most along its bonds, and can halve the birefringence.", "The onsets rest on HSE06's gap, which is too narrow in such crystals, and leave out excitons, which lower a real edge and so take back much of that error, or reverse it. In our two tests, that gap lay 0.3 and 0.4 eV above the measured edge of absorption."], "caution": "The crystal's structure or ground state is in some doubt; see the notes after the results.", "values": {"refractive_index_at_long_wavelengths": 2.43, "electronic_permittivity": 5.92, "refractive_index_at_589_nm": 2.23, "refractive_index_at_589_nm_by_polarisation": {"at 19° from c": 2.35, "at 25° from a": 1.87, "at 19° from b": 2.57}, "birefringence_at_long_wavelengths": 1.18, "birefringence_at_589_nm": 0.706, "abbe_number": null, "onset_of_direct_absorption_at_1_per_μm_eV": 1.34, "onset_above_band_gap_eV": 0.05, "onset_of_direct_absorption_at_10_per_μm_eV": 1.61, "direct_absorption_at_589_nm_per_μm": 28, "efficiency_of_an_ideal_solar_cell_0.5_μm_thick_by_direct_absorption_percent": 31.6}, "structure": {"cell": {"a": 7.377, "b": 8.021, "c": 12.439, "alpha": 108.99, "beta": 102.48, "gamma": 90.94}, "sites": [["C", "2i", 0.0056, 0.0082, 0.0575], ["C", "2i", 0.0489, 0.095, 0.2746], ["C", "2i", 0.05, 0.1327, 0.904], ["C", "2i", 0.0589, 0.1972, 0.7217], ["C", "2i", 0.1065, 0.6972, 0.2969], ["C", "2i", 0.3332, 0.6, 0.6561], ["C", "2i", 0.4148, 0.791, 0.8655], ["C", "2i", 0.4398, 0.9206, 0.7265], ["C", "2i", 0.4835, 0.9708, 0.9399], ["C", "2i", 0.4977, 0.4905, 0.6425], ["H", "2i", 0.0819, 0.6155, 0.3485], ["H", "2i", 0.0849, 0.114, 0.6388], ["H", "2i", 0.1273, 0.6099, 0.2135], ["H", "2i", 0.1848, 0.2831, 0.7747], ["H", "2i", 0.2333, 0.7852, 0.3447], ["H", "2i", 0.2253, 0.5353, 0.6806], ["H", "2i", 0.2721, 0.6284, 0.5768], ["H", "2i", 0.3965, 0.4428, 0.3827], ["H", "2i", 0.4517, 0.3619, 0.5747], ["H", "2i", 0.4399, 0.5316, 0.276], ["N", "2i", 0.0234, 0.077, 0.7838], ["N", "2i", 0.3918, 0.772, 0.7493], ["S", "2i", 0.0881, 0.2003, 0.1767], ["S", "2i", 0.097, 0.1997, 0.4163], ["S", "2i", 0.1366, 0.3337, 0.9919], ["S", "2i", 0.3682, 0.629, 0.9131], ["S", "2i", 0.4274, 0.9406, 0.5984], ["S", "2i", 0.4815, 0.899, 0.1432]], "relaxed_in": "r²SCAN+rVV10", "starting_structure": "a measured one from the Crystallography Open Database"}, "ground_state": {"method": "r²SCAN+rVV10", "program": "dft", "energy_above_hull_meV_per_atom": 194, "magnetic_order": "none"}, "notes_on_the_results": {"notes": ["Every transition is moved up by 0.43 eV, which makes the least direct gap 1.34 eV, as in HSE06. The band gap in HSE06 is 1.29 eV, and without phonons nothing is absorbed between the two.", "The transition across r²SCAN+rVV10's least direct gap, at Γ, is weak: its Kane energy 2|p|²/m is 0.27 eV, as a mean over polarisations. The first transition at that point whose mean Kane energy is 1 eV or more lies 3.00 eV higher.", "Some polarisation reaches 1 per μm at 1.34 eV, and at 1.54 eV all of them do, a spread of 0.21 eV. The first polarisation lies at 39° from c and the last at 31° from a, 84° apart.", "Up to 8 eV, the mean ε₂, smoothed by 0.1 eV, has peaks of 7.8 at 1.8 eV, 2.8 at 4.3 eV, 4.8 at 5.8 eV and 4.2 at 6.6 eV.", "Light of 589 nm lies above the direct gap, so the index there is the real part of a complex one, which we haven't tested and which can change fast with the wavelength. The mean index doesn't rise from 656 nm to 486, where it is 2.68 and 1.29, so it has no Abbe number.", "Sunlight (AM1.5G) offers 36.0 mA/cm² above the band gap of 1.29 eV, of which a film 500 nm thick on a mirror, with no reflection at its front, absorbs 34.5. With only the radiative loss of a perfect absorber with that gap, a film's efficiency would be 31.6%.", "The remaining notes are on the crystal's structure and ground state.", "In our tests on crystals of molecules, so narrow a gap in r²SCAN+rVV10 was typically 25 to 40% narrower than HSE06's, which may itself be too narrow."]}, "run_times": {"this_property": ["HSE06 single point with band energies (56 atoms, 18 k-points, bands at 7 k-points): 56 s on 32 vCPUs (AMD EPYC).", "r²SCAN+rVV10 single point with independent-particle optics (56 atoms, 72 k-points, 36-point k-mesh for the optics, 248 bands, k·p interpolation between the k-points): 98 s on 16 vCPUs (Intel Xeon).", "r²SCAN+rVV10 single point with independent-particle optics (56 atoms, 72 k-points, 1 k-point for the optics, 69 empty bands): 65 s on 16 vCPUs (Intel Xeon).", "Together these used 73 vCPU-minutes."]}}